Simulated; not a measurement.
{"formula": "Ag2BiSbSe4", "space_group": "Imma", "property": "point defect", "of": {"defect": "Ag vacancy", "site": ["Ag", "4a", 0, 0, 0]}, "method": {"name": "HSE06 supercell at one k-point, with the atoms held where r²SCAN left them after a search in PBEsol, and corrected for its size", "program": "VASP 6.6.1, with our DFT code for the band gap and the permittivities, and pydefect 0.10.1 for the correction"}, "notes": ["A shallow level's depth isn't the hybrid's own, since the model takes its mass and permittivity from the study in r²SCAN.", "The remaining notes are on the crystal's structure and ground state.", "r²SCAN puts Cu's and Ag's filled d levels too high, so such a compound's gap is typically 0.6 to 1.1 eV too narrow, and can close."], "caution": "Some of these results are doubtful; see the notes after them.", "structure": {"cell": {"a": 8.181, "b": 8.224, "c": 11.604}, "sites": [["Ag", "4a", 0, 0, 0], ["Ag", "4c", 0.25, 0.25, 0.25], ["Bi", "4b", 0, 0, 0.5], ["Sb", "4d", 0.25, 0.25, 0.75], ["Se", "8h", 0, 0.0015, 0.246], ["Se", "8i", 0.2419, 0.25, 0.0007]], "relaxed_in": "r²SCAN", "starting_structure": "a calculated one from the Alexandria database"}, "values": {"host_band_gap_eV": 0.66, "stable_charges": [0, -1], "transition_levels": [{"charges": "0/-1", "above_valence_band_eV": 0.0, "below_conduction_band_eV": 0.66, "kind": "shallow acceptor"}]}, "ground_state": {"method": "r²SCAN", "program": "our DFT code", "energy_above_hull_meV_per_atom": 18, "magnetic_order": "none"}, "notes_on_the_results": {"notes": ["Charges from +1 to −1 were calculated, in a supercell of 64 atoms whose images lie 11.6 Å apart. There, at one mean-value k-point, away from Γ, VASP relaxed seven defect structures with PBEsol, and then, with r²SCAN, the best at each charge that the defect held. A relaxation stops, often at its first step in the second functional, once it is predicted to gain under 4 meV more in the first or 8 meV in the second, and that gain is counted. One that runs out of steps may have up to 50 meV left. The size correction (after Kumagai and Oba) uses a static permittivity of 80 to over 200 by axis. Of two sites it is on the one that is lowest at a charge of −1, by 0.07 eV in PBEsol. Its other charges were started only there, and on another site its levels may differ.", "VASP then ran HSE06 on two of the defect's structures and on the perfect cell, with the atoms held. Those are the states that were stable in r²SCAN or might become so, and the hybrid hasn't tested any other charge. The valence-band top is the perfect cell's highest level, moved by r²SCAN's step from its k-point to the true top, and the gap of 0.7 eV is HSE06's by our DFT code. These values leave out spin–orbit coupling, which narrows the ground state's gap by 0.08 eV.", "As the Fermi level rises through the gap, the defect's charge goes from 0 to −1. (0/−1) is shallow: no deeper state of its hole was found, and a hydrogen-like model with a calculated band mass of 0.31 free-electron masses binds it by under 0.01 eV. No positive state was found to be stable in the gap.", "Counting from the valence-band top, the study from r²SCAN's energies, in the same gap, has (0/−1) shallow, under 0.01 eV from the valence-band top by a hydrogen-like model.", "At a charge of −1, its 6 nearest Se (at first 2.85 Å away) move by under 0.05 Å on average.", "In HSE06 some of the charge is in a band at a charge of 0, so that state is left out.", "These further numbers aren't settled. A state at a charge of 0 isn't counted, since some of the charge is in a band. If it is counted, then by HSE06's own states, at 0 and −1, (0/−1) lies 0.22 eV inside the valence band. The energy of so spread a hole depends on the cell. At its one k-point, the perfect crystal's highest filled level lies 0.34 eV below the valence-band top, and the hole gains up to 0.08 eV by exchange with itself."], "on_the_method": {"known_error": "This sort of defect wasn't checked systematically, but donors' levels deeper than 0.1 eV were 0.3 eV from measured ones on average, and anion vacancies' 0.5 eV."}}, "run_times": {"this_property": ["Our DFT code, HSE06 single point with band energies (16 atoms, 48 k-points, bands at 9 k-points): 6.2 min on 16 vCPUs (Intel Xeon).", "Our DFT code, HSE06 single point (16 atoms, 48 k-points): 3.6 min on 16 vCPUs (Intel Xeon).", "Our DFT code, r²SCAN single point with band energies (16 atoms, 48 k-points, bands at 4 k-points): 32 s on 4 vCPUs (Intel Xeon).", "Our DFT code, r²SCAN DFPT Γ-point phonons, permittivity and Born charges with their ground state (16 atoms, 72 k-points, 7×7×7 k-mesh for the density and further k-points of its own for the field's response): 9.0 min on 16 vCPUs (Intel Xeon).", "Our DFT code, r²SCAN DFPT Γ-point phonons with their ground state (16 atoms, 6×6×6 k-mesh): 6.0 min on 16 vCPUs (Intel Xeon).", "pydefect, finite-size charge corrections, 7 runs: 2 to 4 s each on 4 vCPUs (AMD EPYC), summing to 21 s.", "Its runs, timed or not, include those on the perfect crystal, and the semilocal search for the defect's structures."]}}